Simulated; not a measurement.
{"formula": "MoNiIr2", "space_group": "I4/mmm", "property": "electric field gradients and quadrupole couplings", "method": {"name": "r²SCAN", "program": "our DFT code", "known_error": "These runs use our DFT code's usual PAW data, as the ground state did."}, "notes": ["The gradients are for atoms at rest. Vzz is the tensor's principal value of largest size. A coupling is the size of eQVzz/h, for the isotope's tabulated quadrupole moment Q (Stone, IAEA, INDC(NDS)-0833, 2021).", "Spin–orbit coupling is left out, which can move the gradients at and beside Ir. In our tests it moved some heavy elements' by next to nothing, and Bi's in Bi₂Se₃ by over half.", "The gradients are those of the magnetic state, whose order, uneven filling of the orbitals or slight distortion can give a site a gradient or an asymmetry that the structure's symmetry forbids. Where it makes a site's atoms differ, the largest is given. An NQR line leaves out the hyperfine field of that order, which would split it."], "caution": "Some of these results are doubtful; see the notes after them.", "values": {"sites": {"Mo": {"Vzz_1e21_V_per_m2": -1.63, "asymmetry": 0.0, "isotope": "95Mo", "quadrupole_coupling_size_MHz": 0.868, "highest_NQR_line_MHz": 0.26}, "Ni": {"Vzz_1e21_V_per_m2": -0.6, "asymmetry": 0.0, "isotope": "61Ni", "quadrupole_coupling_size_MHz": 2.34, "highest_NQR_line_MHz": 1.17}, "Ir": {"Vzz_1e21_V_per_m2": 3.76, "asymmetry": 0.0, "Vzz_axis": "along c", "isotope": "191Ir", "quadrupole_coupling_size_MHz": 74.3, "highest_NQR_line_MHz": 37.1}}}, "structure": {"cell": {"a": 3.839, "c": 7.406}, "sites": [["Mo", "2a", 0, 0, 0], ["Ni", "2b", 0, 0, 0.5], ["Ir", "4d", 0, 0.5, 0.25]], "relaxed_in": "r²SCAN", "starting_structure": "a calculated one from the Alexandria database"}, "ground_state": {"method": "r²SCAN", "program": "our DFT code", "energy_above_hull_meV_per_atom": 50, "magnetic_order": "ferromagnetic", "kind_of_order_is_decided_in_this_method": false}, "notes_on_the_results": {"notes": ["By Löwdin's projections in our DFT code, Ir's d orbitals hold 7.91 electrons, and dxy + dx²−y² − (dxz + dyz)/2 − dz² is −0.06, with z along the axis of Vzz. These counts move charge from anions to cations, so they compare only between sites with like neighbours, and to about 0.03 electron. A positive imbalance makes Vzz more positive, but uneven p orbitals, which aren't counted, often outweigh it.", "The gradient at Ir is less sure than the known error says.", "The gradient at Ni is less sure than the known error says. In our repeats of gradients over 0.3 × 10²¹ V/m² that passed our other checks, our DFT code's and VASP's sizes differed by over a quarter at 17 of 48 sites of Ni, against 4% of the sites of most other elements.", "At Mo and Ni, a coarser mesh of k-points may change the gradient by up to a quarter, or by 0.04 × 10²¹ V/m² where it is small.", "The remaining notes are on the crystal's structure and ground state.", "The magnetic order is undecided, since the lowest states are too close to rank with confidence. DFT often gives a metal weak moments that the real one lacks, so this one's may not be real.", "We don't give the band gap with spin–orbit coupling, which is in doubt."]}, "run_times": {"this_property": ["Our DFT code, r²SCAN single point with electric field gradients (4 atoms, 18,000 k-points, spin-polarised): 2.1 min on 16 vCPUs (Intel Xeon).", "Our DFT code, r²SCAN single point with electric field gradients on a coarser k-mesh as a check (4 atoms, 7,776 k-points, spin-polarised): 3.3 min on 4 vCPUs (Intel Xeon).", "Our DFT code, r²SCAN single point (4 atoms, 3,888 k-points, spin-polarised): 1.9 min on 4 vCPUs (Intel Xeon).", "Together these used 54 vCPU-minutes."]}}